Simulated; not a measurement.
{"formula": "CrTi2S4", "space_group": "C2/m", "property": "Bader charges", "method": {"name": "r²SCAN, with Bader's analysis of the density", "program": "our DFT code", "known_error": "In our tests on over 100 crystals, our DFT code's and VASP's mean charges of an element differed by 0.01 e in the median, and by about 0.3 e at most, in perchlorates, where our DFT code's match a calculation with all the electrons."}, "notes": ["Sites are numbered by element in the order of the structure's list, and are given only where an element's atoms differ by 0.05 e or more.", "A Bader charge is not an oxidation state: in a salt it's usually smaller, and in an alloy it also counts how the atoms share the space.", "Our own script averages the atoms' charges, and gives any maximum of the density on a bond between two like atoms of a non-metal or metalloid to those atoms.", "Electrons between the atoms, as in an electride, count as an atom's unless the density has a maximum there.", "The remaining notes are on the crystal's structure and ground state.", "Without a U, r²SCAN can turn an insulating sulfide or selenide with moments into a metal, as r²SCAN did GaV₄S₈ in our tests, though most such metals had no gap in HSE06 either.", "r²SCAN can give a metal moments that are too large, or that the real one lacks, and can choose the wrong order."], "values": {"mean_charges_e": {"Cr": 1.25, "Ti": 1.69, "S": -1.16}, "charges_of_unlike_sites_e": {"S1": -1.12, "S2": -1.2}, "mean_basin_volumes_Å3": {"Cr": 10.2, "Ti": 9.3, "S": 22.6}}, "structure": {"cell": {"a": 13.146, "b": 3.436, "c": 5.944, "beta": 117.51}, "sites": [["Cr", "2a", 0, 0, 0], ["Ti", "4i", 0.2576, 0, 0.2446], ["S", "4i", 0.1216, 0, 0.7921], ["S", "4i", 0.371, 0, 0.7103]], "relaxed_in": "r²SCAN", "starting_structure": "a calculated one from the Alexandria database"}, "ground_state": {"method": "r²SCAN", "program": "our DFT code", "energy_above_hull_meV_per_atom": 3, "magnetic_order": "antiferromagnetic"}, "run_times": {"this_property": ["Our DFT code, r²SCAN single point with Bader charges (14 atoms, 360 k-points, spin-polarised): 46 s on 16 vCPUs (AMD EPYC)."]}}